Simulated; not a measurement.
{"formula": "Ti2CoIr2PdAl2", "space_group": "P-4m2", "property": "magnetic moments under pressure", "method": {"name": "r²SCAN, from cells of slightly less and more volume with the shape and atoms relaxed, at 0 K", "program": "dft", "known_error": "In our tests of r²SCAN on three strongly magnetic metals, the net moment's fall with pressure was within 12% of the measured one in two of them, but three times too small in YFe₂, and in 29 crystals whose d ln m/d ln V was 1 or more, another meta-GGA found no magnetic order in half, and typically differed by a factor of two in the rest."}, "notes": ["The values leave out spin–orbit coupling.", "The remaining notes are on the crystal's structure and ground state.", "r²SCAN puts the magnetic metals Cr, Fe and Co too low in energy beside many of their compounds, so one that has been made can seem unstable, most of all where that element is among its competing phases.", "r²SCAN can give a metal moments that are too large, or that the real one lacks, and can choose the wrong order."], "structure": {"cell": {"a": 4.272, "c": 6.155}, "sites": [["Ti", "2g", 0, 0.5, 0.2403], ["Co", "1a", 0, 0, 0], ["Ir", "1b", 0.5, 0.5, 0], ["Ir", "1d", 0, 0, 0.5], ["Pd", "1c", 0.5, 0.5, 0.5], ["Al", "2g", 0, 0.5, 0.7553]], "relaxed_in": "r²SCAN", "starting_structure": "a calculated one from the Open Quantum Materials Database"}, "values": {"log_moment_slope_with_log_volume": 0.76, "hydrostatic_bulk_modulus_GPa": 209}, "ground_state": {"method": "r²SCAN", "program": "dft", "energy_above_hull_meV_per_atom": 14, "magnetic_order": "antiferromagnetic"}, "notes_on_the_results": {"notes": ["With 2% less and more volume (steps of 0.02 in ln V), and the shape and atoms relaxed, in the same magnetic order, the pressure changes by +4.36 and −3.99 GPa, which is a bulk modulus of 209 GPa. Each 1% of volume changes a by 0.34% and c by 0.33%.", "The integral of the spin density's size, which is 0.25 μB per atom, changes by −1.52% when squeezed and by +1.52% when stretched, so d ln m/d ln V is 0.76."]}, "run_times": {"this_property": ["r²SCAN relaxation in a fixed cell, 7 runs (16 atoms, 392 k-points, spin-polarised): from 30 s (1 step) to 74 s (3 steps) on 16 vCPUs, summing to 5.6 min."]}}